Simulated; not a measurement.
{"formula": "C2H7AsO2", "space_group": "C2/c", "property": "Bader charges", "method": {"name": "r²SCAN+rVV10, with Bader's analysis of the density", "program": "our DFT code", "known_error": "In our tests on over 100 crystals, our DFT code's and VASP's mean charges of an element differed by 0.01 e in the median, and by about 0.3 e at most, in perchlorates, where our DFT code's match a calculation with all the electrons."}, "notes": ["Sites are numbered by element in the order of the structure's list, and are given only where an element's atoms differ by 0.05 e or more.", "A Bader charge is not an oxidation state: in a salt it's usually smaller, and in an alloy it also counts how the atoms share the space.", "Our own script averages the atoms' charges, and gives any maximum of the density on a bond between two like atoms of a non-metal or metalloid to those atoms.", "The remaining notes are on the crystal's structure and ground state.", "In a crystal of molecules, the gap in r²SCAN+rVV10 was typically 35 to 45% narrower than by G₀W₀ in our tests."], "values": {"mean_charges_e": {"C": -0.45, "H": 0.17, "As": 2.16, "O": -1.24}, "charges_of_unlike_sites_e": {"H1": 0.09, "H2": 0.1, "H3": 0.08, "H4": 0.12, "H5": 0.1, "H6": 0.65, "H7": 0.09}, "mean_basin_volumes_Å3": {"C": 12.9, "H": 5.5, "As": 10.3, "O": 17.7}}, "structure": {"cell": {"a": 15.417, "b": 6.334, "c": 11.311, "beta": 126.17}, "sites": [["C", "8f", 0.0869, 0.1571, 0.4534], ["C", "8f", 0.1137, 0.2931, 0.7441], ["H", "8f", 0.0012, 0.1931, 0.3881], ["H", "8f", 0.0278, 0.3244, 0.6767], ["H", "8f", 0.1014, -0.0071, 0.4894], ["H", "8f", 0.1202, 0.1892, 0.3926], ["H", "8f", 0.1322, 0.131, 0.7839], ["H", "8f", 0.1572, 0.3159, 0.1398], ["H", "8f", 0.1571, 0.4043, 0.8348], ["As", "8f", 0.1609, 0.3319, 0.6231], ["O", "8f", 0.1246, 0.4148, 0.0509], ["O", "8f", 0.2058, 0.1948, 0.28]], "relaxed_in": "r²SCAN+rVV10", "starting_structure": "a measured one from the Crystallography Open Database"}, "ground_state": {"method": "r²SCAN+rVV10", "program": "our DFT code", "energy_above_hull_meV_per_atom": 133, "magnetic_order": "none"}, "run_times": {"this_property": ["Our DFT code, r²SCAN+rVV10 single point with Bader charges (48 atoms, 100 k-points): 20 s on 16 vCPUs (AMD EPYC)."]}}